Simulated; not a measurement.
{"formula": "Cs3NaPu2Br9", "space_group": "P-3m1", "property": "relaxed structure and formation energy", "method": {"name": "r²SCAN+U (U = 1 eV on Pu)", "program": "dft", "known_error": "On 18 oxides and halides of Np and Pu in our tests, each left out of the fit of its elements' energies, it missed measured formation enthalpies by 0.04 eV per atom on average, but, partly against estimated enthalpies, it put some halides 0.05 to 0.27 too low."}, "notes": ["A learned potential took the relaxation's first steps, and DFT finished it. No distortion of lower symmetry was looked for, except any that an order of spins or orbitals brings, so the crystal may be unstable against one.", "The values with spin–orbit coupling rest on a further run, with no atom moved and the spins started along c. All the others leave it out.", "The hull is built from a list of measured and predicted phases of these elements, in the same method. Most of those were relaxed by a learned potential and then loosely by DFT, which in a few left the potential's cell as it was.", "The energies of the metals with a U, and of O₂, F₂ and Cl₂, each have a shift that is fitted to measured formation enthalpies.", "The density takes Pu's mass number as 244.", "The states at the Fermi level are averaged over about 0.1 eV.", "A label such as Cs1 counts that element's sites, in the structure's order.", "The formation energy is relative to bcc Cs, bcc Na, Pu's fitted energy and solid Br₂.", "Our list of phases has no other structure of this formula, so none was compared.", "In our tests, r²SCAN+U put plutonium's dihalides, Pu₂Cl₅ and Pu₂Br₅ 40 to 110 meV per atom below mixtures of the metal and the trihalide. That is doubtful, since a study of the phase diagram of Pu and PuCl₃ found no lower chloride (Los Alamos report LADC-5728).", "The moments on plutonium are the spins alone, without the orbital moment, which opposes the spin and is usually as large or larger. The real moments on plutonium, and their order, may be quite different, and in many such metals they vanish. With five 5f electrons plutonium's real moment is about 1 μB at most, and with six it is zero, so a larger spin here doesn't mean a larger real moment.", "Plutonium has no stable isotope, so this crystal is radioactive.", "The formation energy isn't corrected for spin–orbit coupling.", "r²SCAN+U can choose the wrong magnetic order, or give one to a crystal that really has none."], "caution": "Some of these results are doubtful; see the notes after them.", "structure": {"cell": {"a": 8.216, "c": 10.096}, "sites": [["Cs", "1a", 0, 0, 0], ["Cs", "2d", "1/3", "2/3", 0.3496], ["Na", "1b", 0, 0, 0.5], ["Pu", "2d", "1/3", "2/3", 0.8233], ["Br", "3e", 0.5, 0, 0], ["Br", "6i", 0.1643, 0.8357, 0.6675]], "relaxed_in": "r²SCAN+U (U = 1 eV on Pu)", "before_relaxation": {"source": "a calculated one from the Alexandria database", "space_group": "P-3m1", "cell": {"a": 8.259, "c": 10.162}, "sites": [["Cs", "1a", 0, 0, 0], ["Cs", "2d", "1/3", "2/3", 0.352], ["Na", "1b", 0, 0, 0.5], ["Pu", "2d", "1/3", "2/3", 0.8273], ["Br", "3e", 0.5, 0, 0], ["Br", "6i", 0.1664, 0.8336, 0.6698]]}}, "values": {"formation_energy_eV_per_atom": -2.016, "energy_above_hull_meV_per_atom": 0, "band_gap_eV": 0.0, "states_at_fermi_level_per_eV_per_atom": 0.44, "unenhanced_sommerfeld_coefficient_mJ_per_K2_per_mol_of_atoms": 1.04, "density_g_per_cm3": 4.58, "volume_Å3_per_atom": 39.34, "magnetic_order": "ferromagnetic", "kind_of_order_is_decided_in_this_method": false, "net_moment_μB_per_formula_unit": 11.0, "band_gap_with_spin_orbit_eV": 0.0, "states_at_fermi_level_with_spin_orbit_per_eV_per_atom": 0.49, "dimensions_of_bonding": 3, "is_polar": false, "nearest_neighbours_Å": {"Pu–Br": 2.87, "Na–Br": 2.89, "Cs–Br": 4.01}, "neighbours": {"Cs1": "12 Br (6 at 4.09 and 6 at 4.11 Å) [CsBr₁₂ cuboctahedron]", "Cs2": "12 Br (3 at 4.01, 6 at 4.11 and 3 at 4.25 Å) [CsBr₁₂ cuboctahedron]", "Na": "6 Br at 2.89 Å [NaBr₆ octahedron]", "Pu": "6 Br (3 at 2.87 and 3 at 2.97 Å) [PuBr₆ octahedron]", "Br1": "2 Pu at 2.97 Å (180° apart) and 4 Cs (2 at 4.11 and 2 at 4.25 Å)", "Br2": "1 Pu at 2.87 Å, 1 Na at 2.89 Å and 4 Cs (1 at 4.01, 1 at 4.09 and 2 at 4.11 Å)"}, "lowest_mixture_of_other_formulas": [{"formula": "Cs3PuBr6", "space_group": "P2_1/c", "share_of_atoms": 0.505, "formation_energy_eV_per_atom": -2.081, "structure_is_by_analogy": true}, {"formula": "Cs4Pu6Br19", "space_group": "I23", "share_of_atoms": 0.351, "formation_energy_eV_per_atom": -2.036, "structure_is_from": "Alexandria"}, {"formula": "NaBr", "space_group": "Fm-3m", "share_of_atoms": 0.133, "formation_energy_eV_per_atom": -1.807, "structure_is_from": "the Materials Project"}, {"formula": "Pu", "share_of_atoms": 0.01}], "energy_above_that_mixture_meV_per_atom": -9}, "notes_on_the_results": {"notes": ["Another state ties with parallel spins, which are shown by convention.", "Through its 6 Br, Na shares corners with 6 Pu. Through its 6 Br, Pu shares corners with 3 Na and 3 Pu (Pu–Br–Pu 180°). That count leaves out Cs.", "The lowest calculated mixture of competing phases rests on the fitted energy of Pu, with which that metal's compounds can be off by 1 eV for each of its atoms. Alloys and other metal-rich compounds of Pu are left out in r²SCAN+U, and one of them might lower the mixture.", "The magnetic order is undecided, since the lowest states are too close to rank with confidence.", "An order of the f orbitals strains the crystal by up to 0.4% and shifts atoms by up to 0.03 Å, which is averaged out in the structure that is given.", "Occupations of the f shells' natural orbitals, out of 1 for each spin, with U = 1 eV on Pu: Pu, majority 1.00 × 4, 0.99, 0.52, 0.04 and minority 0.03, 0.02 × 2, 0.01 × 3, 0.00. These 5f orbitals are found without spin–orbit coupling, which would mix them, so the real states are combinations of them.", "The electrons with a U may settle in several states, and this is the lowest that a search found in this cell. The orbitals with a U have less symmetry than the starting structure, and the atoms were free to follow.", "Any gap is under 0.05 eV. Its Fermi level lies about 0.1 eV above a gap of about 0.9 eV, with 1 electron between them for every 15 atoms, and about 0.1 eV below a gap of about 0.6 eV, with 1 hole between them for every 15 atoms.", "The crystal comes out as a metal with its U, which suits insulators: a U favours moments, and an order of charges or orbitals that would open a gap can be missed."]}, "run_times": {"relaxation_and_ground_state": ["The learned potential PET-OMat, first guess at the structure, which DFT may not use (15 atoms): 11 s on 4 vCPUs (Intel Xeon).", "r²SCAN+U single point, 8 runs (15 atoms, spin-polarised): from 18 s (16 k-points, light settings) to 24 min (18 k-points) on 4 vCPUs, summing to 58 min.", "r²SCAN+U single point, 15 runs (spin-polarised, light settings): from 16 s (15 atoms, 36 k-points) to 53 s (30 atoms, 16 k-points) on 16 vCPUs, summing to 8.0 min.", "r²SCAN+U search for the lowest filling of the orbitals, 3 runs (15 atoms, spin-polarised, light settings): from 26 s (6 k-points) to 3.2 min (9 k-points) on 4 vCPUs (AMD EPYC), summing to 6.8 min.", "r²SCAN+U relaxation, 5 runs (spin-polarised): from 2.4 min (15 atoms, 144 k-points, 2 steps) to 83 min (15 atoms, 72 k-points, 14 steps) on 16 vCPUs, summing to 1.7 h.", "r²SCAN+U relaxation, with its SCF unconverged (15 atoms, 72 k-points, spin-polarised, 3 steps): 7.5 min on 16 vCPUs (AMD EPYC).", "r²SCAN+U single point with band energies, 2 runs (15 atoms, 144 k-points, spin-polarised): 89 s (bands at 30 k-points) and 2.4 min (bands at 129 k-points) on 16 vCPUs (AMD EPYC).", "r²SCAN+U single point with density of states (15 atoms, 36 k-points, 288-point k-mesh for the density of states, spin-polarised): 73 s on 16 vCPUs (Intel Xeon).", "r²SCAN+U+SOC single point with density of states (15 atoms, 36 k-points, 288-point k-mesh for the density of states): 17 min on 16 vCPUs (AMD EPYC).", "Together these used 42 vCPU-hours."]}}